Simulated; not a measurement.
{"series": "Wet etching by water, with 3 further water molecules: Si(NH₂)–NHSiH₃, with NH₂ or NHSiH₃ on the centre", "what_changes": "the number of NHSiH₃ groups on the centre", "about": "These values are gathered from the members' own records, and the series may have further members that aren't given here. A pair of members is compared in the methods that have both. The methods disagree on it if two put it in opposite orders, each by more than any stated margin, and it's otherwise too close to tell if one is within that margin. Signs are counted likewise. A percentage is null where the mean size is within the margin. Agreement between methods doesn't show that they're right.", "quantities": [{"quantity": "the free-energy barrier at 25 °C, in kJ/mol, as the largest rise from the separate reactants, their complex or an intermediate", "methods_and_checks": ["Each cluster is a free molecule, whose name gives the bond that breaks after a dash, or as atoms 1 and 2 of its SMILES, and one step's rate isn't a film's etch rate. The functionals' values are def2-TZVPD single points by PySCF 2.15.1, in SMD water unless another continuum is named, on B3LYP-D4's structures, which a learned potential proposed, and with B3LYP-D4's vibrations. Any CCSD(T) is Psi4 1.11's DLPNO, with MP2's correction to the basis limit and ωB97M-V's solvation. The separate reactants are the cluster alone, and the etchant with its waters, each at 1 mol/L but for water, which is pure. Every method's barrier is along the path whose top is the lowest found by ωB97M-V, though it may start from a minimum beside that path, and every method's highest free energy is on that same path, which needn't be the lowest by the other methods. These calculations missed their check against measurements. ωB97M-V's barriers are 13 kJ/mol (17%) off on average for molecules in water, and order 49 of 53 clearly different pairs rightly, but its differences are about as far off as the measured ones are large. Against films' etch rates it's 27 kJ/mol (30%) off for Si, Ge and their compounds, and 44 (54%) too low for metals' oxides. It orders only 24 of 35 clear pairs of films rightly, and wrongly makes nitride faster than silica in dilute HF, and Ge slower than Si in H₂O₂."], "members": [{"member": "Si(NH₂)₃–NHSiH₃", "note": "Associative.", "ωB97M-V": 77.1, "PBE0-D3(BJ)": 71.1, "r²SCAN-D4": 64.7, "LC-ωPBE-D3(BJ)": 73.9, "CCSD(T)": 85.9, "ωB97M-V in C-PCM": 80.5}, {"member": "Si(NHSiH₃)(NH₂)₂–NHSiH₃", "note": "Associative.", "ωB97M-V": 81.6, "PBE0-D3(BJ)": 74.7, "r²SCAN-D4": 69.5, "LC-ωPBE-D3(BJ)": 76.9, "ωB97M-V in C-PCM": 84.6}, {"member": "Si(NHSiH₃)₂(NH₂)–NHSiH₃", "note": "Associative.", "ωB97M-V": 85.8, "PBE0-D3(BJ)": 80.5, "r²SCAN-D4": 74.7, "LC-ωPBE-D3(BJ)": 83.1, "ωB97M-V in C-PCM": 90.8}], "agreement": {"margin": 4.0, "all methods": {"on_each_member's_sign": {"agree": 3, "disagree": 0}, "on_each_pair's_order": {"agree": 2, "disagree": 0, "too_close_to_tell": 1}}, "PBE0-D3(BJ) against ωB97M-V": {"on_each_member's_sign": {"agree": 3, "disagree": 0}, "on_each_pair's_order": {"agree": 2, "disagree": 0, "too_close_to_tell": 1}, "mean_difference": -6.07, "mean_absolute_difference_as_percent_of_the_mean_size": 7.4, "mean_absolute_difference_in_changes_between_members_as_percent_of_their_mean_size": 18.4}, "r²SCAN-D4 against ωB97M-V": {"on_each_member's_sign": {"agree": 3, "disagree": 0}, "on_each_pair's_order": {"agree": 3, "disagree": 0}, "mean_difference": -11.9, "mean_absolute_difference_as_percent_of_the_mean_size": 14.6, "mean_absolute_difference_in_changes_between_members_as_percent_of_their_mean_size": 14.9}, "LC-ωPBE-D3(BJ) against ωB97M-V": {"on_each_member's_sign": {"agree": 3, "disagree": 0}, "on_each_pair's_order": {"agree": 2, "disagree": 0, "too_close_to_tell": 1}, "mean_difference": -3.53, "mean_absolute_difference_as_percent_of_the_mean_size": 4.3, "mean_absolute_difference_in_changes_between_members_as_percent_of_their_mean_size": 23.0}, "ωB97M-V in C-PCM against ωB97M-V": {"on_each_member's_sign": {"agree": 3, "disagree": 0}, "on_each_pair's_order": {"agree": 3, "disagree": 0}, "mean_difference": 3.8, "mean_absolute_difference_as_percent_of_the_mean_size": 4.7, "mean_absolute_difference_in_changes_between_members_as_percent_of_their_mean_size": 23.0}}}, {"quantity": "the path's highest free energy above the separate reactants at 25 °C, in kJ/mol", "methods_and_checks": ["Each cluster is a free molecule, whose name gives the bond that breaks after a dash, or as atoms 1 and 2 of its SMILES, and one step's rate isn't a film's etch rate. The functionals' values are def2-TZVPD single points by PySCF 2.15.1, in SMD water unless another continuum is named, on B3LYP-D4's structures, which a learned potential proposed, and with B3LYP-D4's vibrations. Any CCSD(T) is Psi4 1.11's DLPNO, with MP2's correction to the basis limit and ωB97M-V's solvation. The separate reactants are the cluster alone, and the etchant with its waters, each at 1 mol/L but for water, which is pure. Every method's barrier is along the path whose top is the lowest found by ωB97M-V, though it may start from a minimum beside that path, and every method's highest free energy is on that same path, which needn't be the lowest by the other methods. These calculations missed their check against measurements. ωB97M-V's barriers are 13 kJ/mol (17%) off on average for molecules in water, and order 49 of 53 clearly different pairs rightly, but its differences are about as far off as the measured ones are large. Against films' etch rates it's 27 kJ/mol (30%) off for Si, Ge and their compounds, and 44 (54%) too low for metals' oxides. It orders only 24 of 35 clear pairs of films rightly, and wrongly makes nitride faster than silica in dilute HF, and Ge slower than Si in H₂O₂."], "members": [{"member": "Si(NH₂)₃–NHSiH₃", "ωB97M-V": 77.1, "PBE0-D3(BJ)": 71.1, "r²SCAN-D4": 64.7, "LC-ωPBE-D3(BJ)": 73.9, "CCSD(T)": 85.9, "ωB97M-V in C-PCM": 80.5}, {"member": "Si(NHSiH₃)(NH₂)₂–NHSiH₃", "ωB97M-V": 81.6, "PBE0-D3(BJ)": 74.7, "r²SCAN-D4": 69.5, "LC-ωPBE-D3(BJ)": 76.9, "ωB97M-V in C-PCM": 84.6}, {"member": "Si(NHSiH₃)₂(NH₂)–NHSiH₃", "ωB97M-V": 85.8, "PBE0-D3(BJ)": 80.5, "r²SCAN-D4": 74.7, "LC-ωPBE-D3(BJ)": 83.1, "ωB97M-V in C-PCM": 90.8}], "agreement": {"margin": 4.0, "all methods": {"on_each_member's_sign": {"agree": 3, "disagree": 0}, "on_each_pair's_order": {"agree": 2, "disagree": 0, "too_close_to_tell": 1}}, "PBE0-D3(BJ) against ωB97M-V": {"on_each_member's_sign": {"agree": 3, "disagree": 0}, "on_each_pair's_order": {"agree": 2, "disagree": 0, "too_close_to_tell": 1}, "mean_difference": -6.07, "mean_absolute_difference_as_percent_of_the_mean_size": 7.4, "mean_absolute_difference_in_changes_between_members_as_percent_of_their_mean_size": 18.4}, "r²SCAN-D4 against ωB97M-V": {"on_each_member's_sign": {"agree": 3, "disagree": 0}, "on_each_pair's_order": {"agree": 3, "disagree": 0}, "mean_difference": -11.9, "mean_absolute_difference_as_percent_of_the_mean_size": 14.6, "mean_absolute_difference_in_changes_between_members_as_percent_of_their_mean_size": 14.9}, "LC-ωPBE-D3(BJ) against ωB97M-V": {"on_each_member's_sign": {"agree": 3, "disagree": 0}, "on_each_pair's_order": {"agree": 2, "disagree": 0, "too_close_to_tell": 1}, "mean_difference": -3.53, "mean_absolute_difference_as_percent_of_the_mean_size": 4.3, "mean_absolute_difference_in_changes_between_members_as_percent_of_their_mean_size": 23.0}, "ωB97M-V in C-PCM against ωB97M-V": {"on_each_member's_sign": {"agree": 3, "disagree": 0}, "on_each_pair's_order": {"agree": 3, "disagree": 0}, "mean_difference": 3.8, "mean_absolute_difference_as_percent_of_the_mean_size": 4.7, "mean_absolute_difference_in_changes_between_members_as_percent_of_their_mean_size": 23.0}}}, {"quantity": "the free energy of the whole reaction with the neutral reagent, between separate molecules with no explicit water at 25 °C, in kJ/mol", "methods_and_checks": ["Each cluster is a free molecule, whose name gives the bond that breaks after a dash, or as atoms 1 and 2 of its SMILES, and one step's rate isn't a film's etch rate. The functionals' values are def2-TZVPD single points by PySCF 2.15.1, in SMD water unless another continuum is named, on B3LYP-D4's structures, which a learned potential proposed, and with B3LYP-D4's vibrations. Any CCSD(T) is Psi4 1.11's DLPNO, with MP2's correction to the basis limit and ωB97M-V's solvation. The separate reactants are the cluster alone, and the etchant with its waters, each at 1 mol/L but for water, which is pure.", "Against eight measured equilibria, ωB97M-V's net reactions are 28 kJ/mol (109%) too favourable for the four in which HF replaces a borate's OH, and 6 (47%) off on average for the rest."], "members": [{"member": "Si(NH₂)₃–NHSiH₃", "ωB97M-V": -40.0, "PBE0-D3(BJ)": -36.6, "r²SCAN-D4": -42.0, "LC-ωPBE-D3(BJ)": -35.9, "CCSD(T)": -38.2, "ωB97M-V in C-PCM": -43.5}, {"member": "Si(NHSiH₃)(NH₂)₂–NHSiH₃", "ωB97M-V": -39.1, "PBE0-D3(BJ)": -34.8, "r²SCAN-D4": -41.5, "LC-ωPBE-D3(BJ)": -33.9, "CCSD(T)": -37.4, "ωB97M-V in C-PCM": -44.4}, {"member": "Si(NHSiH₃)₂(NH₂)–NHSiH₃", "ωB97M-V": -39.2, "PBE0-D3(BJ)": -34.1, "r²SCAN-D4": -42.6, "LC-ωPBE-D3(BJ)": -31.7, "CCSD(T)": -39.2, "ωB97M-V in C-PCM": -44.3}], "agreement": {"margin": 4.0, "all methods": {"on_each_member's_sign": {"agree": 3, "disagree": 0}, "on_each_pair's_order": {"agree": 0, "disagree": 0, "too_close_to_tell": 3}}, "PBE0-D3(BJ) against ωB97M-V": {"on_each_member's_sign": {"agree": 3, "disagree": 0}, "on_each_pair's_order": {"agree": 0, "disagree": 0, "too_close_to_tell": 3}, "mean_difference": 4.27, "mean_absolute_difference_as_percent_of_the_mean_size": 10.8, "mean_absolute_difference_in_changes_between_members_as_percent_of_their_mean_size": null}, "r²SCAN-D4 against ωB97M-V": {"on_each_member's_sign": {"agree": 3, "disagree": 0}, "on_each_pair's_order": {"agree": 0, "disagree": 0, "too_close_to_tell": 3}, "mean_difference": -2.6, "mean_absolute_difference_as_percent_of_the_mean_size": 6.6, "mean_absolute_difference_in_changes_between_members_as_percent_of_their_mean_size": null}, "LC-ωPBE-D3(BJ) against ωB97M-V": {"on_each_member's_sign": {"agree": 3, "disagree": 0}, "on_each_pair's_order": {"agree": 0, "disagree": 0, "too_close_to_tell": 3}, "mean_difference": 5.6, "mean_absolute_difference_as_percent_of_the_mean_size": 14.2, "mean_absolute_difference_in_changes_between_members_as_percent_of_their_mean_size": null}, "CCSD(T) against ωB97M-V": {"on_each_member's_sign": {"agree": 3, "disagree": 0}, "on_each_pair's_order": {"agree": 0, "disagree": 0, "too_close_to_tell": 3}, "mean_difference": 1.17, "mean_absolute_difference_as_percent_of_the_mean_size": 3.0, "mean_absolute_difference_in_changes_between_members_as_percent_of_their_mean_size": null}, "ωB97M-V in C-PCM against ωB97M-V": {"on_each_member's_sign": {"agree": 3, "disagree": 0}, "on_each_pair's_order": {"agree": 0, "disagree": 0, "too_close_to_tell": 3}, "mean_difference": -4.63, "mean_absolute_difference_as_percent_of_the_mean_size": 11.7, "mean_absolute_difference_in_changes_between_members_as_percent_of_their_mean_size": null}}}]}